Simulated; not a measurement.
{"formula": "LaGaO3", "space_group": "Imma", "property": "lattice thermal conductivity", "of": {"temperature_K": 300}, "method": {"name": "harmonic phonons by finite displacements in r²SCAN", "program": "Our DFT code for the forces and phonopy 4.13 for the interpolation, with our own scripts for the force constants and sums", "known_error": "In our tests of r²SCAN, 11 of 136 crystals with a measured structure had an imaginary mode, and in 7 crystals whose lowest mode was at 20i to 73i cm⁻¹, VASP's lay within 9 cm⁻¹ of it."}, "notes": ["Wavevectors q are in the reciprocal axes of the conventional cell. After ≡ comes the shortest equivalent one.", "The remaining notes are on the crystal's structure and ground state.", "A measured crystal that otherwise matches it is reported with a distortion to a lower symmetry, which the calculated one lacks.", "The gap in r²SCAN is typically 20 to 30% too narrow, by our tests."], "structure": {"cell": {"a": 5.487, "b": 7.759, "c": 5.539}, "sites": [["La", "4e", 0, 0.25, 0.4943], ["Ga", "4a", 0, 0, 0], ["O", "4e", 0, 0.25, 0.9273], ["O", "8g", 0.25, 0.0394, 0.25]], "relaxed_in": "r²SCAN", "starting_structure": "a calculated one from the Materials Project"}, "values": {"conductivity_W_per_m_K": null}, "ground_state": {"method": "r²SCAN", "program": "our DFT code", "energy_above_hull_meV_per_atom": 0, "magnetic_order": "none"}, "notes_on_the_results": {"notes": ["No conductivity was calculated, since the Boltzmann equation needs every phonon to be real.", "There are imaginary modes at 1 of the 5 wavevectors that were calculated. The lowest calculated mode is 47i cm⁻¹ at the zone-boundary point q = (0, 0, 1) ≡ (0, 1, 0). It has 54% of its kinetic energy on La and 46% on O. O moves furthest. So the crystal would distort at 0 K, unless zero-point motion prevents it. Heat can make such a structure stable, which harmonic phonons can't show. The interpolation between the waves goes down to 60i cm⁻¹, which may be its own error."]}, "run_times": {"this_property": ["Our DFT code, r²SCAN single point, 46 runs: from 14 s (10 atoms, 128 k-points) to 74 s (20 atoms, 64 k-points) on 4 vCPUs (AMD EPYC), summing to 33 min.", "Our DFT code, r²SCAN DFPT permittivity and Born charges with their ground state (10 atoms, 72 k-points, further k-points of its own for the field's response): 19 s on 4 vCPUs (AMD EPYC).", "phonopy, phonon spectrum and thermal properties from given force constants (10 atoms): 3 s on 4 vCPUs (Intel Xeon).", "phonopy, phonon density of states from given force constants (10 atoms): 2 s on 4 vCPUs (Intel Xeon).", "Together these used 2.2 vCPU-hours."]}}